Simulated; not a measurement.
{"formula": "GaSe2", "space_group": "P1", "property": "lattice thermal conductivity", "of": {"temperature_K": 300}, "method": {"name": "the phonons' Boltzmann equation with three-phonon, four-phonon and isotope scattering, and wave-like tunnelling between branches, on forces from r²SCAN+rVV10", "program": "The DFT code, phono3py 4.13 and FourPhonon 1.3, with our own scripts for the force constants", "known_error": "In our test of r²SCAN near 300 K on 44 crystals that are bonded in three dimensions, it lay typically 13% above single crystals' measured values and 50% above polycrystals', and one in ten was off by a factor of 2."}, "notes": ["The conductivity is a mean over directions, for the perfect lattice as it is at 0 K, whether or not that survives to this temperature.", "The force constants were fitted to the forces in 296 randomly displaced supercells, with Born charges found by perturbation theory with r²SCAN.", "The strongest bonds set the cubic forces' share, which says little of a loosely held atom.", "The carriers' medians are weighted by the heat that each mode carries, and that of the free path needn't be the product of the other two. These medians follow whichever modes still carry the heat, so more scattering can raise them.", "The carriers' speed along a direction is only its part that way, and the figures that name no direction are of the mean.", "Branches are counted from the lowest at each wavevector.", "The phonons' mesh has 2,299 wavevectors, and a listed mode's share of the heat is that of all its equivalent wavevectors together. The modes nearest Γ also stand for the longer waves that the mesh misses, so their shares, and those of the lowest frequencies, depend on the mesh.", "Tunnelling between branches is in the conductivity, and is left out of the shares of the heat and of the medians.", "The grains' walls are taken to scatter every phonon. The values by axis within one grain include tunnelling.", "An element's sites are numbered in the order in which the structure lists them.", "Wavevectors q are in the reciprocal axes of the conventional cell."], "caution": "The crystal's structure or ground state is in some doubt; see the notes after the results.", "structure": {"cell": {"a": 3.849, "b": 6.041, "c": 6.901, "alpha": 69.54, "beta": 87.06, "gamma": 81.91}, "sites": [["Ga", "1a", 0, 0, 0], ["Ga", "1a", 0.324, 0.582, 0.739], ["Se", "1a", 0.1234, 0.9949, 0.6667], ["Se", "1a", 0.4014, 0.4863, 0.4292], ["Se", "1a", 0.4973, 0.8919, 0.2387], ["Se", "1a", 0.8427, 0.4184, 0.9709]], "relaxed_in": "r²SCAN+rVV10", "starting_structure": "a calculated one from the Alexandria database"}, "values": {"conductivity_W_per_m_K": 4.0, "conductivity_by_axis_W_per_m_K": {"a": 6.2, "b": 2.4, "c": 3.1}, "principal_conductivities_W_per_m_K": [2.4, 3.0, 6.7], "isotopically_pure_conductivity_W_per_m_K": 4.1, "conductivity_in_100_nm_grains_W_per_m_K": 2.7, "conductivity_by_axis_within_one_100_nm_grain_W_per_m_K": {"a": 4.5, "b": 1.5, "c": 1.9}, "frequency_below_which_heat_is_carried_in_100_nm_grains_cm-1": {"50%": 50, "90%": 100}, "percent_of_heat_by_the_lowest_three_branches_in_100_nm_grains": 69, "lattice_thermal_diffusivity_mm2_per_s": 2.5, "isochoric_heat_capacity_MJ_per_m3_K": 1.58, "heat_carriers": {"median_free_path_nm": 34, "median_speed_km_per_s": 1.9, "median_lifetime_ps": 16, "percent_of_heat_capacity_that_carries_half_the_heat": 1.7}, "heat_carriers_along_the_best_direction": {"median_speed_km_per_s": 1.6, "median_lifetime_ps": 15, "percent_of_heat_capacity_that_carries_half_the_heat": 1.5}, "heat_carriers_along_the_worst_direction": {"median_speed_km_per_s": 1.2, "median_lifetime_ps": 19, "percent_of_heat_capacity_that_carries_half_the_heat": 0.63}, "frequency_below_which_heat_is_carried_cm-1": {"50%": 39, "90%": 90}, "percent_of_heat_by_frequency_cm-1": {"0 to 20": 22, "20 to 40": 29, "40 to 60": 20, "60 to 80": 14, "80 to 100": 7, "100 to 120": 4, "over 120": 3}, "percent_of_heat_by_branch": {"1": 27, "2": 25, "3": 26, "4": 5, "5": 4, "6": 3, "7 to 18": 9}, "modes_that_carry_the_most_heat": [{"branch": 1, "at": "q = (1/19, 0, 0)", "equivalent_wavevectors": 2, "frequency_cm-1": 7, "speed_km_per_s": 2.5, "lifetime_ps": 310, "percent_of_heat": 2.1}, {"branch": 3, "at": "q = (0, 0, 1/11)", "equivalent_wavevectors": 2, "frequency_cm-1": 17, "speed_km_per_s": 3.8, "lifetime_ps": 110, "percent_of_heat": 1.7}, {"branch": 3, "at": "q = (1/19, 0, 0)", "equivalent_wavevectors": 2, "frequency_cm-1": 19, "speed_km_per_s": 4.1, "lifetime_ps": 84, "percent_of_heat": 1.6}, {"branch": 2, "at": "q = (1/19, 0, 0)", "equivalent_wavevectors": 2, "frequency_cm-1": 10, "speed_km_per_s": 2.4, "lifetime_ps": 170, "percent_of_heat": 1.1}, {"branch": 3, "at": "q = (0, 1/11, 1/11)", "equivalent_wavevectors": 2, "frequency_cm-1": 19, "speed_km_per_s": 3.5, "lifetime_ps": 67, "percent_of_heat": 1.0}, {"branch": 1, "at": "q = (1/19, 0, 1/11)", "equivalent_wavevectors": 2, "frequency_cm-1": 11, "speed_km_per_s": 2.9, "lifetime_ps": 110, "percent_of_heat": 0.9}, {"branch": 3, "at": "q = (1/19, 1/11, 1/11)", "equivalent_wavevectors": 2, "frequency_cm-1": 20, "speed_km_per_s": 3.8, "lifetime_ps": 54, "percent_of_heat": 0.8}, {"branch": 2, "at": "q = (0, 1/11, 0)", "equivalent_wavevectors": 2, "frequency_cm-1": 13, "speed_km_per_s": 2.3, "lifetime_ps": 120, "percent_of_heat": 0.8}], "heat_capacity_weighted_anharmonic_linewidth_percent_of_frequency": 1.2, "cubic_forces_at_classical_thermal_displacements_percent_of_harmonic": 19, "four_phonon_percent_of_heat_carrying_phonons_scattering": 8, "tunnelling_percent_of_conductivity": 1}, "ground_state": {"method": "r²SCAN+rVV10", "program": "dft", "energy_above_hull_meV_per_atom": 82, "magnetic_order": "none"}, "notes_on_the_results": {"notes": ["The direction of the lowest principal value lies 11° from b.", "The conductivity would be 9% higher without four-phonon scattering, and 3% lower in the relaxation-time approximation.", "Our own correction for the longest sound waves, which phono3py's mesh samples poorly, gives 9% of the conductivity.", "By the fitted force constants, the lowest optical mode at Γ is 61 cm⁻¹, with 54% of its kinetic energy on Se (23% on Se4 and 22% on Se3) and 46% on Ga (29% on Ga2 and 17% on Ga1); and the lowest mode of the waves that double the cell, at q = (0, 1/2, 1/2), is 28 cm⁻¹, moving the atoms mostly along a, with 69% of its kinetic energy on Se (28% on Se2 and 24% on Se3) and 31% on Ga (18% on Ga1 and 12% on Ga2). Under 40 cm⁻¹ the fit can be off by tens of cm⁻¹, and can hide a weak instability. A mode can be low because its atoms are heavy, so these shares needn't show which atom is held most loosely.", "A separate calculation of its harmonic spectrum, by frozen waves, found no imaginary mode at its own wavevectors.", "The remaining notes are on the crystal's structure and ground state.", "At its size, the gap in r²SCAN+rVV10 is typically 20 to 40% too narrow, by our tests, and can be under half the real one."]}, "run_times": {"this_property": ["Drawing of randomly displaced supercells: 2 s on 4 vCPUs (AMD EPYC).", "r²SCAN+rVV10 single point, 162 runs: from 14 s (18 atoms, 12 k-points) to 33 s (30 atoms, 2×2×2 k-mesh) on 4 vCPUs (AMD EPYC), summing to 58 min.", "r²SCAN+rVV10 single point, 138 runs: from 7 s (30 atoms, 9 k-points) to 20 s (30 atoms, 3×3×3 k-mesh) on 16 vCPUs, summing to 26 min.", "r²SCAN DFPT permittivity and Born charges with their ground state (6 atoms, 160 k-points, 576-point k-mesh for the density and further k-points of its own for the field's response): 2.2 min on 16 vCPUs (AMD EPYC).", "phono3py and FourPhonon, phonon Boltzmann transport with three-phonon scattering and randomly sampled four-phonon processes, after a fit of force constants to given forces (6 atoms, 2,299 three-phonon q-points): 12 min on 16 vCPUs (AMD EPYC).", "Together these used 14 vCPU-hours."]}}